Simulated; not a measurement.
{"formula": "CeRu2Si2", "space_group": "I4/mmm", "property": "surface energy and work function", "of": {"face": "(1 0 3)", "termination": "Ru, with Si at 0.40 Å beneath it as cut"}, "method": {"name": "r²SCAN on a slab", "program": "dft", "known_error": "In our r²SCAN tests on four faces of Fe and Ni, work functions were 0.25 to 1.0 eV too low, and Fe's mean surface energy matched measurement; other magnets' are untested."}, "notes": ["The slab was started in the crystal's magnetic order, and no other was tried at the face.", "Its f electrons can settle in other orbitals than the crystal's, which isn't checked directly. In our tests that moved a metal's surface energy by about 0.1 J/m², and made an oxide's far too high.", "The surface stress is rough: in our test on one face of a metal, it went from 0.8 to 1.9 N/m with the mesh and the thickness.", "The moments are sizes, for each element's outermost atoms, however deep those lie. Each is within a sphere whose radius is about 0.4 of its atom's shortest bond, so a change in that bond at the face changes the value by that alone.", "The slab is bare and stoichiometric. A learned potential (PET-OMat) chose its cut and starting positions, from which r²SCAN relaxed it. A reconstruction may have been missed, and no other thickness was tried.", "The remaining notes are on the crystal's structure and ground state.", "r²SCAN leaves the 4f electron of trivalent Ce at the Fermi level, which can make an insulator a metal. A partly filled 4f shell has several states in r²SCAN, and a calculation can end in one that is up to 0.1 eV per atom above the lowest.", "r²SCAN can give a metal moments that are too large, or that the real one lacks, and can choose the wrong order."], "caution": "Some of these results are doubtful; see the notes after them.", "values": {"surface_energy_J_per_m2": 1.74, "work_function_eV": 3.92, "tensile_surface_stress_averaged_over_directions_N_per_m": 0.6, "outer_atoms_move_out_from_slab_middle_A": {"Ru": -0.16}, "moment_within_spheres_of_topmost_atoms_μB": {"Ce": 0.97}, "their_moment_within_spheres_in_the_crystal_μB": {"Ce": 0.83}}, "structure": {"cell": {"a": 4.201, "c": 9.72}, "sites": [["Ce", "2a", 0, 0, 0], ["Ru", "4d", 0, 0.5, 0.25], ["Si", "4e", 0, 0, 0.3644]], "relaxed_in": "r²SCAN", "starting_structure": "a measured one from the Crystallography Open Database", "slab": {"atoms": 20, "thickness_A": 10.3, "surface_cell": {"a": 4.2, "b": 8.23, "gamma": 104.8}}}, "ground_state": {"method": "r²SCAN", "program": "dft", "energy_above_hull_meV_per_atom": 0, "magnetic_order": "ferromagnetic"}, "notes_on_the_results": {"notes": ["Those differ slightly, which adds to the error of any difference between the runs, and can by itself fail a check.", "The cut breaks 18.0 Ce–Ru (3.21 Å), 12.0 Ce–Si (3.25 Å), 6.0 Ru–Ru (2.97 Å), 6.0 Ru–Si (2.38 Å) and 3.0 Si–Si (2.64 Å) bonds per nm², for the two new faces together."]}, "run_times": {"this_property": ["The learned potential PET-OMat, first guess at the structure, which DFT may not use (5 atoms): 11 s on 4 vCPUs (AMD EPYC).", "The learned potential PET-OMat, screening and relaxations of candidate slabs, 3 runs (at most 96 atoms): from 27 s (1 face) to 1.9 min (12 faces) on 16 vCPUs (AMD EPYC), summing to 3.1 min.", "r²SCAN relaxation in a fixed cell, 4 runs (spin-polarised, cell with vacuum): from 27 s (15 atoms, 81 k-points, 4 steps) to 3.6 min (30 atoms, 35 k-points, 7 steps) on 16 vCPUs (AMD EPYC), summing to 6.1 min.", "r²SCAN single point, 7 runs (spin-polarised): from 24 s (5 atoms, 2,873 k-points) to 2.2 min (30 atoms, 70 k-points, cell with vacuum) on 16 vCPUs, summing to 6.7 min.", "r²SCAN single point, 2 runs (5 atoms, 2,366 k-points, spin-polarised): 61 to 83 s each on 4 vCPUs (AMD EPYC).", "r²SCAN relaxation in a fixed cell (30 atoms, 49 k-points, spin-polarised, cell with vacuum, 4 steps): 8.8 min on 16 vCPUs (AMD EPYC).", "r²SCAN single point (30 atoms, 100 k-points, spin-polarised, cell with vacuum): 10 min on 16 vCPUs (AMD EPYC).", "Together these used 9.5 vCPU-hours.", "These runs were for 5 cuts of its faces together."]}}